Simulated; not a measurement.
{"formula": "HoCu3Fe4O12", "space_group": "Im-3", "property": "orbital make-up of the electronic states", "method": {"name": "r²SCAN+U (U = 3 eV on Cu and 2.5 eV on Fe), with Löwdin's projections of the states", "program": "our DFT code", "known_error": "In our tests on eleven compounds of Cr to Ni, VASP's U, which acts on other orbitals than our DFT code's, gave the d states 1 to 9 points more of the valence edge, in one made the lowest empty state another band's, and moved the d states' centre up by up to 0.4 eV and the anion's p down by up to 0.6 in the five where those were compared, while another choice of orbitals often changes a share by 10 to 60% of itself."}, "notes": ["Our DFT code projects the states on free atoms' orbitals, made orthogonal by Löwdin's method, and our own script averages over energy, so counts and shares are approximate.", "A shell's centre is the mean energy of the middle 80% of its filled states, over all its element's atoms, and its marks are the means around their 10% and 90% points. Its count includes its share of the bonds, so a formally empty shell has one too.", "What a shell has below the lowest energy that is counted, as in the 2s bands of N, O and F, is left out, so its count can be short.", "Energies are from the valence-band top, and states are counted down to −12 eV. A shell may have gaps between its marks, so its centre is a mean and needn't be a level. Weight in a distant band can pull a mark far out, and the centre too.", "The U lowers the filled states of the shell that it acts on and raises the empty ones, so these figures depend on its size.", "The shares of the highest filled and the lowest empty state are means over any states that are degenerate with them. Those within 0.3 eV can differ, since a flatter band nearby can outweigh that state.", "The rest of the states lies in shells that aren't named, such as most elements' outer s, or in no orbital, as between the atoms. Most metals' empty p shells aren't projected on, so their neighbours' counts and shares take in part of that weight.", "The d shell of Ho is wide enough to take in part of the neighbours' states, so its weight in the filled states can be too high.", "The remaining notes are on the crystal's structure and ground state.", "The measured crystal that matches it was made under high pressure, and may be only metastable at normal pressure.", "Ho is calculated as trivalent, with its 4f electrons held in the core, so their moment and levels are left out. Its PAW file is pslibrary's, regenerated with an added f projector that was set by agreement with VASP.", "In our tests on oxides, the gap in r²SCAN with a U missed measured ones by 0.5 eV on average, and was about as often too wide as too narrow.", "r²SCAN+U can choose the wrong magnetic order, or give one to a crystal that really has none."], "caution": "The crystal's structure or ground state is in some doubt; see the notes after the results.", "values": {"filled_shells": {"Ho 5d": {"electrons_per_atom": 1.1, "centre_eV": -3.24, "lower_mark_eV": -6.3, "upper_mark_eV": -1.0}, "Cu 3d": {"electrons_per_atom": 9.1, "centre_eV": -3.96, "lower_mark_eV": -5.7, "upper_mark_eV": -2.0}, "Fe 3d": {"electrons_per_atom": 5.6, "centre_eV": -5.52, "lower_mark_eV": -6.9, "upper_mark_eV": -1.5}, "O 2p": {"electrons_per_atom": 5.1, "centre_eV": -3.06, "lower_mark_eV": -6.2, "upper_mark_eV": -0.7}}, "shares_within_0.3_eV_of_the_valence_band_top_percent": {"O 2p": 73, "Fe 3d": 20, "Cu 3d": 4, "the rest": 3}, "shares_within_0.3_eV_of_the_conduction_band_bottom_percent": {"O 2p": 52, "Cu 3d": 34, "Fe 3d": 9, "Ho 5d": 1, "the rest": 4}, "shares_of_the_highest_filled_state_percent": {"O 2p": 72, "Fe 3d": 20, "Cu 3d": 5, "the rest": 3}, "shares_of_the_lowest_empty_state_percent": {"O 2p": 50, "Cu 3d": 35, "Fe 3d": 11, "the rest": 4}}, "structure": {"cell": {"a": 7.359}, "sites": [["Ho", "2a", 0, 0, 0], ["Cu", "6b", 0, 0.5, 0.5], ["Fe", "8c", 0.25, 0.25, 0.25], ["O", "24g", 0, 0.1649, 0.307]], "relaxed_in": "r²SCAN+U (U = 3 eV on Cu and 2.5 eV on Fe)", "starting_structure": "a measured one from the Crystallography Open Database"}, "ground_state": {"method": "r²SCAN+U", "program": "our DFT code", "energy_above_hull_meV_per_atom": 51, "magnetic_order_without_4f_moments": "antiferromagnetic"}, "notes_on_the_results": {"notes": ["The remaining notes are on the crystal's structure and ground state.", "The electrons with a U may settle in several states, and this is the lowest that a search found in this cell."]}, "run_times": {"this_property": ["Our DFT code, r²SCAN+U single point with density of states (40 atoms, 4×4×4 k-mesh, 8×8×8 k-mesh for the density of states, spin-polarised): 59 s on 16 vCPUs (AMD EPYC)."]}}